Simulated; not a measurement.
{"title": "Solution and diffusion of Cl in amorphous Ru₇₀Ta₃₀", "host": "amorphous Ru₇₀Ta₃₀", "guest": "Cl", "method": "Plane-wave PAW DFT in VASP 6.6.1, as means over periodic cells of 100 to 120 atoms that learned potentials quenched. The learned potential PET-MAD-S 1.6 mapped the guest's sites and hops. r²SCAN chose among them, and relaxed the lowest site and the highest saddle. PBEsol and RPBE are single points on those structures, scaled to their own volumes of the host, and may themselves prefer others. The searches, relaxations and vibrations used 400 eV, the k-point (¼, ¼, ¼), Gaussian smearing of 0.15 eV and, for most elements, cheaper PAW files. The final single points used 500 eV, a shifted 2×2×2 mesh and smearing of 0.1 eV, extrapolated to none, with the files Cl_h, Ru_pv, Ta_pv. Atoms were moved without spin. r²SCAN's final run was repeated from starting moments for the glass alone, and for another structure if that or a rough test of its own gained over 0.01 eV. The lower counts, and the other methods have no spin. r²SCAN favours moments, so a few μB in a cell needn't mean that the real glass is magnetic. The potential's own forces on the glass alone were subtracted from it, and we added weak springs against the glass's rearrangements, which it puts too low. Sites and tops were ranked by DFT's single points, less the potential's estimate of their further relaxation, and it also chose the steps of DFT's relaxations. The highest saddle was converged on DFT's forces, has a negative curvature along its mode, and was relaxed to both sides. The energies of the other sites and tops are r²SCAN's single points at structures that the potential relaxed, and so are too high, and can lie over the converged saddle. The chain's neighbours and jumps are all the potential's, and its sample of places is spread evenly over the potential's ranking.", "lab_check": "This sort of case hasn't been checked against measurements. For H in metallic glasses, the same calculation mostly gave barriers that were too high, by 30 to 80%, and too low a D.", "known_errors": "Six cells with H, O or F were repeated in r²SCAN in four ways: on a 3×3×3 mesh, at 600 eV with more exact PAW files, relaxed on the final settings, and in a second program (our DFT code). The activation energy of diffusion moved by at most 0.08 eV or 6%, and the solution energy by at most 0.03 eV or 14% for H, and 0.11 eV or 3% for O and F. The search can err by more. A harder map, from another seed, changed neither energy in three cells with H. In six with O or F it left the solution energy alone, and changed the activation energy by −7 to +3%, or once by −13% through a fall of the glass's own. In three with Cl it moved the solution energy by −0.9 to +0.2 eV (up to 70%), and the activation energy by −8 to +39%. Relaxing four more sites in DFT gave a lower total energy in 2 of 12 cells with O or F, by 8 and 24% of the activation energy, perhaps through falls of the glass's own. No other guest had these tests. They came before a further search, with the guest in each host atom's place, which a cell names if it had it. Between the cells of one glass, the activation energy of diffusion has a standard deviation of about 15%. The solution energy's is 0.06 eV for H in alloys and 0.2 eV in nitrides and carbides (of a typical 0.4 eV), 0.2 to 0.3 eV for N, O and F (about 10%), 0.3 to 0.4 eV for B, C and Cl (35 to 50%), and 0.2, 0.45 and 0.7 eV for He, S and Ar (about 20%). Br's is 0.7 eV, as large as its typical value. A smaller difference between two hosts may be chance.", "the_host": {"cells": "3 periodic cells with no surface, chosen from four or five for a low energy and no strong Bragg peak, though so small a cell can be partly ordered or demixed. Learned potentials quenched them from the melt (NEP89, under 1 GPa, at about 100 K/ps; PET-MAD-S 1.6 at about 60 K/ps). The learned PET-MAD-S 1.6 annealed each briefly and kept whichever of 460 or more local disturbances, swaps of unlike atoms among them, lowered it, and r²SCAN relaxed it to about zero stress, in our DFT code, which also gave its density and modulus. Such a glass can still settle further, and a deposited film can be more porous, less pure or crystalline.", "atoms_in_a_cell": {"Ru": 70, "Ta": 30}, "density_g_cm3": 13.65, "rough_bulk_modulus_GPa": 280.0}, "definitions": "The guest is one added, neutral atom in a cell of fixed size. No atom is taken out, so a slow reaction with the film could end lower. Its solution energy is that of the lowest site found, over the glass and one atom's share of Cl₂ gas, in the same method. The activation energy of permeation is that of the highest saddle on the lowest chain of hops found that repeats without end, in whichever direction is easiest, from the same zero, and can be negative. That of diffusion is the difference of the two. Both are for a dilute guest that has found the lowest site, with no pores, surfaces or other guests, and none of the three includes vibrations. A chain restores the glass once in each period, so any easier way that leaves it changed, as by trading places with its atoms, is missed. Sites at which the potential shows that the glass has had a fall of its own aren't used. Where DFT still finds that the glass's moves at the site or the saddle lower it without the guest, that energy counts from the lower glass. The guest's own damage can hide such a fall, and none is taken out of the total energies of the chain and the other places. Vibrations are the guest's own, harmonic, with the host held, and at the saddle the two highest count. All three can be real there, since the unstable mode also moves the host. A zero-point term is to be added to its energy. D can be off by several orders of magnitude, and by most when cold. It's the chain's mean squared jump times the quantum harmonic rate from the lowest site over the highest saddle, with no tunnelling, no other sites filled and no other saddles. Its mean over the cells is geometric. A partial volume comes from the rise in pressure and the host's rough bulk modulus, and so does the estimated change at a relaxed volume, which isn't included in any value. Neighbours are at most 15% farther than the nearest atom, or 28% once each distance is divided by the sum of the two covalent radii. atoms_near gives the x, y and z from the guest, in Å, of the atoms within 3.4 Å. Charges are Bader's.", "means_over_the_cells": {"solution_energy_eV": {"PBEsol": 0.71, "RPBE": 1.34}, "activation_energy_of_permeation_eV": {"r²SCAN": 2.92, "PBEsol": 2.58, "RPBE": 3.18}, "activation_energy_of_diffusion_eV": {"r²SCAN": 1.98, "PBEsol": 1.88, "RPBE": 1.84}, "zero-point_terms_eV": {"r²SCAN": {"solution_energy": 0.03, "activation_energy_of_permeation": 0.02, "activation_energy_of_diffusion": -0.01}}, "log10_of_D_in_m²_per_s": {"25 °C": {"r²SCAN": -40.4, "PBEsol": -38.7, "RPBE": -38.1, "spread": 2.3}, "100 °C": {"r²SCAN": -33.7, "PBEsol": -32.3, "RPBE": -31.8, "spread": 1.8}, "400 °C": {"r²SCAN": -21.8, "PBEsol": -21.0, "RPBE": -20.8, "spread": 1.0}}, "log10_of_the_ideal_gas's_pressure_in_bar_that_half_fills_the_lowest_site": {"25 °C": {"r²SCAN": 41.9, "PBEsol": 34.0, "RPBE": 55.6, "spread": 21.5}, "100 °C": {"r²SCAN": 35.3, "PBEsol": 29.1, "RPBE": 46.3, "spread": 17.2}, "400 °C": {"r²SCAN": 23.6, "PBEsol": 20.2, "RPBE": 29.7, "spread": 9.5}}}, "methods_agree_on_the_sign_of": {"solution_energy": true, "activation_energy_of_permeation": true}, "methods'_spread_as_a_%_of_the_activation_energy_of_diffusion": 7, "by_cell": {"cell 1": {"search": "On the potential, 220 starts, 100 shakes of the lower sites and 314 rough paths gave sites at 125 places over 1 Å apart, and 58 saddles. No saddles were found to join 8 of the paths that were refined, which count by their highest points. In its further search for the lowest site, 500 starts had the guest in a host atom's place, and that atom in a hole beside it.", "solution_energy_eV": {"PBEsol": 1.21, "RPBE": 1.81}, "activation_energy_of_permeation_eV": {"r²SCAN": 3.13, "PBEsol": 2.86, "RPBE": 3.4}, "activation_energy_of_diffusion_eV": {"r²SCAN": 1.67, "PBEsol": 1.66, "RPBE": 1.59}, "r²SCAN": {"lowest_site": {"neighbours_Å": "Ru 2.30, Ru 2.35, Ru 2.41, Ta 2.51, Ta 2.59, Ru 2.74, Ta 3.00, Ta 3.06", "charge_e": -0.7, "cell's_moment_μB": {"with_the_guest": 0.0, "glass_alone": 0.0}, "wavenumbers_per_cm": "177, 242, 316", "partial_volume_Å³": 13.4, "estimated_change_at_a_relaxed_volume_eV": -0.21, "host's_largest_move_Å": "Ru 1.57", "without_the_guest": "the glass relaxes to another state, at +0.08 eV on the searches' settings"}, "highest_saddle": {"neighbours_Å": "Ru 2.22, Ta 2.30, Ta 2.42, Ru 2.44, Ru 2.61, Ta 2.77, Ta 2.79", "charge_e": -0.86, "cell's_moment_μB": {"with_the_guest": 0.0, "glass_alone": 0.0}, "wavenumbers_per_cm": "74, 261, 450", "partial_volume_Å³": 17.6, "estimated_change_at_a_relaxed_volume_eV": -0.31, "host's_largest_move_Å": "Ta 0.87", "without_the_guest": "the glass relaxes back", "atoms_near": "Ru 0.56 -1.55 1.48; Ta -0.73 0.93 -1.98; Ta 1.24 1.87 0.91; Ru -1.10 0.59 2.10; Ru -2.46 -0.85 0.20; Ta 2.40 -0.20 -1.36; Ta -0.11 -2.66 -0.85; Ru 1.63 2.20 -1.90"}, "total_energies_over_the_lowest_site's_on_the_searches'_settings_eV": {"an_even_sample_of_the_places": [["4 Ru, 3 Ta", 0.99], ["3 Ru, 3 Ta", 1.59], ["5 Ru, 1 Ta", 1.75], ["5 Ru, 1 Ta", 1.97], ["6 Ru, 2 Ta", 1.57], ["2 Ru, 3 Ta", 2.54], ["4 Ru, 2 Ta", 2.31], ["4 Ru, 2 Ta", 2.82], ["4 Ru, 1 Ta", 2.19], ["5 Ru, 1 Ta", 3.15]], "one_period_of_the_chain": [{"from": "3 Ru, 3 Ta", "site_eV": 1.77, "jump_Å": 1.3, "through": "3 Ru, 4 Ta", "converged_saddle_eV": 1.74}, {"from": "1 Ru, 4 Ta", "site_eV": 1.48, "jump_Å": 2.1, "through": "1 Ru, 4 Ta", "rough_path's_top_eV": 1.57}, {"from": "3 Ru, 3 Ta", "site_eV": 1.1, "jump_Å": 0.5, "through": "3 Ru, 3 Ta", "top_eV": 1.12}, {"from": "4 Ru, 3 Ta", "site_eV": 0.99, "jump_Å": 1.7, "through": "4 Ru, 4 Ta", "top_eV": 1.96}, {"from": "3 Ru, 2 Ta", "site_eV": 1.77, "jump_Å": 1.6, "through": "3 Ru, 2 Ta", "converged_saddle_eV": 1.58}, {"from": "4 Ru, 2 Ta", "site_eV": 0.94, "jump_Å": 1.8, "through": "4 Ru, 1 Ta", "top_eV": 1.79}, {"from": "4 Ru, 1 Ta", "site_eV": 1.93, "jump_Å": 3.7, "through": "3 Ru, 2 Ta", "top_eV": 1.92}, {"from": "4 Ru, 3 Ta", "site_eV": 0.72, "jump_Å": 2.0, "through": "3 Ru, 3 Ta", "top_eV": 1.95}, {"from": "3 Ru, 3 Ta", "site_eV": 1.47, "jump_Å": 0.3, "through": "3 Ru, 3 Ta", "top_eV": 1.48}, {"from": "3 Ru, 3 Ta", "site_eV": 1.38, "jump_Å": 1.5, "through": "4 Ru, 4 Ta", "top_eV": 1.32}, {"from": "3 Ru, 3 Ta", "site_eV": 1.28, "jump_Å": 2.1, "through": "4 Ru, 2 Ta", "top_eV": 1.98}, {"from": "3 Ru, 2 Ta", "site_eV": 2.06, "jump_Å": 1.1, "through": "3 Ru, 2 Ta", "top_eV": 2.05}, {"from": "4 Ru, 3 Ta", "site_eV": 1.96, "jump_Å": 1.0, "through": "4 Ru, 3 Ta", "top_eV": 1.97}, {"from": "4 Ru, 2 Ta", "site_eV": 1.28, "jump_Å": 1.1, "through": "5 Ru, 1 Ta", "converged_saddle_eV": 1.61}, {"from": "6 Ru, 2 Ta", "site_eV": 1.57, "jump_Å": 1.4, "through": "3 Ru, 3 Ta", "top_eV": 1.84}, {"from": "5 Ru, 3 Ta", "site_eV": 1.77, "jump_Å": 0.6, "through": "4 Ru, 3 Ta", "top_eV": 1.86}, {"from": "3 Ru, 2 Ta", "site_eV": 1.64, "jump_Å": 0.7, "through": "3 Ru, 2 Ta", "top_eV": 1.78}]}}}, "cell 2": {"search": "On the potential, 220 starts, 100 shakes of the lower sites and 238 rough paths gave sites at 99 places over 1 Å apart, and 29 saddles. No saddles were found to join 6 of the paths that were refined, which count by their highest points. In its further search for the lowest site, 500 starts had the guest in a host atom's place, and that atom in a hole beside it.", "solution_energy_eV": {"PBEsol": 0.48, "RPBE": 1.27}, "activation_energy_of_permeation_eV": {"r²SCAN": 2.87, "PBEsol": 2.46, "RPBE": 3.14}, "activation_energy_of_diffusion_eV": {"r²SCAN": 1.98, "PBEsol": 1.98, "RPBE": 1.87}, "r²SCAN": {"lowest_site": {"neighbours_Å": "Ru 2.32, Ru 2.35, Ru 2.46, Ta 2.50, Ta 2.59, Ta 2.62", "charge_e": -0.77, "cell's_moment_μB": {"with_the_guest": 0.0, "glass_alone": 0.0}, "wavenumbers_per_cm": "208, 280, 307", "partial_volume_Å³": 13.2, "estimated_change_at_a_relaxed_volume_eV": -0.2, "host's_largest_move_Å": "Ru 0.92", "without_the_guest": "the glass relaxes back", "atoms_near": "Ru 0.33 2.29 -0.18; Ru -2.21 -0.44 0.67; Ru -1.48 -0.16 -1.96; Ta 1.94 -0.83 1.33; Ta 2.04 0.59 -1.49; Ta -0.48 1.37 2.18; Ta -0.79 -2.47 1.89; Ta -1.28 -2.79 -1.03; Ru -2.29 2.28 -0.48; Ru 2.61 1.72 0.98; Ru 0.72 -2.07 -2.47"}, "highest_saddle": {"neighbours_Å": "Ru 2.27, Ru 2.28, Ru 2.31, Ta 2.46, Ru 2.60, Ru 2.69, Ta 2.93", "charge_e": -0.67, "cell's_moment_μB": {"with_the_guest": 0.0, "glass_alone": 0.0}, "wavenumbers_per_cm": "231, 289, 344", "partial_volume_Å³": 15.8, "estimated_change_at_a_relaxed_volume_eV": -0.27, "host's_largest_move_Å": "Ta 0.94", "without_the_guest": "the glass relaxes back", "atoms_near": "Ru 0.65 -1.39 1.66; Ru -1.23 -0.93 -1.68; Ru 1.53 0.78 -1.54; Ta -0.70 2.17 0.91; Ru 2.15 0.95 1.11; Ru -1.95 -0.53 1.78; Ta -0.79 1.71 -2.24; Ru 1.87 -1.85 -1.47; Ru 0.09 0.80 2.98; Ru -2.83 1.36 -0.37"}, "total_energies_over_the_lowest_site's_on_the_searches'_settings_eV": {"an_even_sample_of_the_places": [["3 Ru, 3 Ta", 0.78], ["4 Ru, 2 Ta", 1.45], ["4 Ru, 2 Ta", 1.5], ["3 Ru, 3 Ta", 1.8], ["4 Ru, 2 Ta", 1.93], ["5 Ru, 2 Ta", 2.36], ["4 Ru, 3 Ta", 2.21], ["4 Ru, 1 Ta", 2.95], ["3 Ru, 3 Ta", 2.63], ["4 Ru, 2 Ta", 3.26]], "one_period_of_the_chain": [{"from": "4 Ru, 2 Ta", "site_eV": 2.02, "jump_Å": 1.3, "through": "4 Ru, 2 Ta", "converged_saddle_eV": 1.94}, {"from": "4 Ru, 2 Ta", "site_eV": 2.04, "jump_Å": 3.0, "through": "3 Ru, 3 Ta", "converged_saddle_eV": 1.65}, {"from": "3 Ru, 4 Ta", "site_eV": 1.73, "jump_Å": 1.6, "through": "3 Ru, 4 Ta", "top_eV": 1.7}, {"from": "3 Ru, 3 Ta", "site_eV": 0.44, "jump_Å": 1.5, "saddle": "none on the potential"}, {"from": "2 Ru, 3 Ta", "site_eV": 1.57, "jump_Å": 1.8, "through": "3 Ru, 3 Ta", "top_eV": 2.14}, {"from": "4 Ru, 2 Ta", "site_eV": 2.02, "jump_Å": 0.4, "saddle": "none on the potential"}, {"from": "4 Ru, 2 Ta", "site_eV": 1.74, "jump_Å": 1.7, "through": "4 Ru, 2 Ta", "top_eV": 1.98}, {"from": "4 Ru, 4 Ta", "site_eV": 1.22, "jump_Å": 1.2, "through": "5 Ru, 3 Ta", "top_eV": 1.64}, {"from": "4 Ru, 2 Ta", "site_eV": 1.61, "jump_Å": 2.4, "through": "5 Ru, 2 Ta", "rough_path's_top_eV": 2.29}, {"from": "3 Ru, 2 Ta", "site_eV": 1.41, "jump_Å": 0.7, "through": "4 Ru, 2 Ta", "top_eV": 1.48}, {"from": "4 Ru, 2 Ta", "site_eV": 1.46, "jump_Å": 1.1, "through": "4 Ru, 2 Ta", "top_eV": 1.47}, {"from": "5 Ru, 2 Ta", "site_eV": 1.29, "jump_Å": 2.3, "through": "4 Ru, 2 Ta", "converged_saddle_eV": 1.7}, {"from": "5 Ru, 2 Ta", "site_eV": 1.33, "jump_Å": 2.0, "through": "3 Ru, 2 Ta", "top_eV": 2.09}, {"from": "3 Ru, 2 Ta", "site_eV": 1.46, "jump_Å": 1.7, "through": "4 Ru, 2 Ta", "converged_saddle_eV": 1.77}]}}}, "cell 3": {"search": "On the potential, 220 starts, 100 shakes of the lower sites and 521 rough paths gave sites at 119 places over 1 Å apart, and 46 saddles. No saddles were found to join 18 of the paths that were refined, which count by their highest points. In its further search for the lowest site, 500 starts had the guest in a host atom's place, and that atom in a hole beside it.", "solution_energy_eV": {"PBEsol": 0.43}, "activation_energy_of_permeation_eV": {"r²SCAN": 2.75, "PBEsol": 2.43, "RPBE": 3.01}, "activation_energy_of_diffusion_eV": {"r²SCAN": 2.28, "PBEsol": 2.0, "RPBE": 2.07}, "r²SCAN": {"lowest_site": {"neighbours_Å": "Ru 2.34, Ru 2.38, Ta 2.46, Ta 2.49, Ru 2.84", "charge_e": -0.71, "cell's_moment_μB": {"with_the_guest": 0.0, "glass_alone": 0.0}, "wavenumbers_per_cm": "230, 273, 297", "partial_volume_Å³": 17.7, "estimated_change_at_a_relaxed_volume_eV": -0.32, "host's_largest_move_Å": "Ru 1.31", "without_the_guest": "the glass relaxes to another state, at -0.05 eV on the searches' settings", "atoms_near": "Ru 1.90 -0.87 1.06; Ru -1.50 0.91 1.61; Ta 1.47 1.97 0.08; Ta -0.12 -1.64 -1.87; Ru -0.59 -1.52 2.33; Ru -2.44 -0.71 -1.35; Ru 0.91 1.74 -2.53; Ru -1.47 2.56 -1.32"}, "highest_saddle": {"neighbours_Å": "Ru 2.29, Ru 2.37, Ta 2.38, Ta 2.42, Ru 2.48, Ru 2.68, Ta 3.01", "charge_e": -0.78, "cell's_moment_μB": {"with_the_guest": 0.0, "glass_alone": 0.0}, "wavenumbers_per_cm": "83i, 265, 357", "partial_volume_Å³": 16.7, "estimated_change_at_a_relaxed_volume_eV": -0.3, "host's_largest_move_Å": "Ru 0.77", "without_the_guest": "the glass relaxes back", "atoms_near": "Ru -1.68 0.33 -1.53; Ru 0.66 -1.49 -1.73; Ta 2.05 -0.71 0.97; Ta -1.48 1.68 0.91; Ru -1.26 -1.43 1.58; Ru 1.49 1.97 1.04; Ru 0.54 -0.01 2.86; Ta 0.63 2.58 -1.43"}, "total_energies_over_the_lowest_site's_on_the_searches'_settings_eV": {"an_even_sample_of_the_places": [["3 Ru, 5 Ta", 1.4], ["3 Ru, 2 Ta", 1.84], ["5 Ru, 1 Ta", 1.74], ["4 Ru, 3 Ta", 2.0], ["5 Ru, 2 Ta", 2.39], ["5 Ru, 2 Ta", 2.26], ["4 Ru, 3 Ta", 3.45], ["5 Ru, 3 Ta", 3.01], ["5 Ru, 3 Ta", 3.62], ["4 Ru, 3 Ta", 3.9]], "one_period_of_the_chain": [{"from": "3 Ru, 3 Ta", "site_eV": 2.14, "jump_Å": 2.5, "through": "4 Ru, 3 Ta", "converged_saddle_eV": 2.31}, {"from": "5 Ru, 4 Ta", "site_eV": 0.84, "jump_Å": 1.0, "through": "5 Ru, 2 Ta", "top_eV": 0.79}, {"from": "4 Ru, 2 Ta", "site_eV": 0.9, "jump_Å": 0.5, "through": "4 Ru, 2 Ta", "top_eV": 0.81}, {"from": "4 Ru, 2 Ta", "site_eV": 0.67, "jump_Å": 3.0, "through": "6 Ru, 1 Ta", "rough_path's_top_eV": 1.99}, {"from": "6 Ru, 2 Ta", "site_eV": 1.66, "jump_Å": 0.1, "through": "6 Ru, 2 Ta", "top_eV": 1.86}, {"from": "6 Ru, 2 Ta", "site_eV": 1.85, "jump_Å": 0.1, "through": "6 Ru, 2 Ta", "top_eV": 1.91}, {"from": "6 Ru, 2 Ta", "site_eV": 2.01, "jump_Å": 0.2, "through": "5 Ru, 2 Ta", "top_eV": 2.5}, {"from": "5 Ru, 2 Ta", "site_eV": 2.27, "jump_Å": 1.1, "through": "3 Ru, 2 Ta", "top_eV": 2.38}, {"from": "3 Ru, 2 Ta", "site_eV": 2.19, "jump_Å": 0.7, "through": "3 Ru, 2 Ta", "top_eV": 1.74}, {"from": "2 Ru, 2 Ta", "site_eV": 1.44, "jump_Å": 0.9, "through": "4 Ru, 3 Ta", "top_eV": 1.62}, {"from": "3 Ru, 3 Ta", "site_eV": 1.65, "jump_Å": 1.3, "through": "5 Ru, 3 Ta", "rough_path's_top_eV": 2.42}, {"from": "4 Ru, 2 Ta", "site_eV": 1.6, "jump_Å": 0.9, "through": "4 Ru, 2 Ta", "top_eV": 2.15}, {"from": "4 Ru, 3 Ta", "site_eV": 1.86, "jump_Å": 1.0, "through": "6 Ru, 3 Ta", "top_eV": 1.76}, {"from": "5 Ru, 2 Ta", "site_eV": 1.8, "jump_Å": 0.2, "through": "6 Ru, 2 Ta", "top_eV": 1.79}, {"from": "5 Ru, 2 Ta", "site_eV": 1.81, "jump_Å": 1.5, "through": "4 Ru, 1 Ta", "converged_saddle_eV": 2.25}, {"from": "4 Ru, 2 Ta", "site_eV": 2.6, "jump_Å": 1.7, "through": "3 Ru, 3 Ta", "rough_path's_top_eV": 2.66}, {"from": "3 Ru, 3 Ta", "site_eV": 1.56, "jump_Å": 0.6, "saddle": "none on the potential"}, {"from": "3 Ru, 3 Ta", "site_eV": 1.46, "jump_Å": 0.5, "through": "3 Ru, 3 Ta", "top_eV": 1.35}, {"from": "3 Ru, 3 Ta", "site_eV": 1.14, "jump_Å": 1.3, "through": "2 Ru, 3 Ta", "top_eV": 1.5}, {"from": "3 Ru, 3 Ta", "site_eV": 1.17, "jump_Å": 0.2, "through": "3 Ru, 3 Ta", "top_eV": 1.69}, {"from": "3 Ru, 3 Ta", "site_eV": 1.73, "jump_Å": 0.2, "through": "3 Ru, 3 Ta", "top_eV": 1.76}, {"from": "3 Ru, 3 Ta", "site_eV": 1.87, "jump_Å": 1.6, "through": "3 Ru, 4 Ta", "rough_path's_top_eV": 1.87}, {"from": "3 Ru, 3 Ta", "site_eV": 1.87, "jump_Å": 0.2, "through": "3 Ru, 3 Ta", "top_eV": 2.07}]}}}}, "doubts": ["Some of these results are doubtful; see the notes after them."], "notes_on_the_results": {"doubts": ["In cell 1, at the lowest site one of the host's Ru atoms has moved 1.6 Å, to another place. The search can miss lower sites of that sort, and the way to this one wasn't calculated."]}, "run_times": ["r²SCAN relaxation of the glass alone, in VASP, 3 runs (100 atoms): 541 to 643 s each on 16 vCPUs (AMD EPYC, Intel Xeon).", "a map of the guest's sites and hops on the learned potential PET-MAD-S 1.6, 3 runs (101 atoms): 2,569 to 10,031 s each on 32 vCPUs (AMD EPYC).", "r²SCAN single points, relaxations and vibrations at the guest's sites, in VASP, 5 runs (101 atoms): 781 to 7,225 s each on 32 vCPUs (AMD EPYC).", "final r²SCAN single point without spin, in VASP, 10 runs (100 to 101 atoms): 1,182 to 2,407 s each on 32 vCPUs (AMD EPYC, Intel Xeon).", "final r²SCAN single point with spin, in VASP, 3 runs (100 atoms): 3,068 to 3,513 s each on 32 vCPUs (AMD EPYC, Intel Xeon).", "r²SCAN single points with and without spin, in VASP, 7 runs (100 to 101 atoms): 622 to 1,079 s each on 16 vCPUs (AMD EPYC, Intel Xeon).", "final PBEsol single point without spin, in VASP, 10 runs (100 to 101 atoms): 469 to 671 s each on 32 vCPUs (AMD EPYC, Intel Xeon).", "final RPBE single point without spin, in VASP, 10 runs (100 to 101 atoms): 670 to 1,113 s each on 32 vCPUs (AMD EPYC, Intel Xeon).", "r²SCAN relaxation of the glass with its guest taken out, in VASP, 13 runs (100 atoms): 885 to 4,488 s each on 16 vCPUs (AMD EPYC, Intel Xeon).", "r²SCAN single points, saddles and vibrations along the guest's chains of hops, in VASP, 3 runs (101 atoms): 10,311 to 28,166 s each on 32 vCPUs (AMD EPYC, Intel Xeon).", "the guest in the host's atoms' places, on the learned potential PET-MAD-S 1.6, 3 runs (101 atoms): 671 to 1,627 s each on 32 vCPUs (AMD EPYC, Intel Xeon).", "r²SCAN single points of the guest's gas or crystal, in VASP (2 atoms): 239 s on 16 vCPUs (AMD EPYC).", "PBEsol single points of the guest's gas or crystal, in VASP (2 atoms): 205 s on 16 vCPUs (AMD EPYC).", "RPBE single points of the guest's gas or crystal, in VASP (2 atoms): 205 s on 16 vCPUs (AMD EPYC)."]}